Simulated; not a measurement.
{"formula": "SrPt5Sb2", "space_group": "Immm", "property": "orbital make-up of the electronic states", "method": {"name": "r²SCAN, with Löwdin's projections of the states", "program": "our DFT code", "known_error": "In our tests on 61 crystals, our DFT code and VASP agreed within 0.05 eV on a centre and 1 point on a share nine times in ten, but another choice of orbitals often changes a share by 10 to 60% of itself, and typically moves a centre by 0.1 eV, or by 0.3 for an early metal's d and 0.7 for a metal's p."}, "notes": ["Our DFT code projects the states on free atoms' orbitals, made orthogonal by Löwdin's method, and our own script averages over energy, so counts and shares are approximate.", "A shell's centre is the mean energy of the middle 80% of its filled states, over all its element's atoms, and its marks are the means around their 10% and 90% points. Its count includes its share of the bonds, so a formally empty shell has one too.", "Energies are from the Fermi level, and states are counted down to −12 eV, or −17 for Sb 5s and Sb 5p. A shell may have gaps between its marks, so its centre is a mean and needn't be a level. Weight in a distant band can pull a mark far out, and the centre too.", "Densities of states are of both spins, and are converged to about 5%, except beside narrow peaks and in dips. Those at the Fermi level are averaged over about 0.1 eV, so beside a steep edge they take in its tail.", "The rest of the states lies in shells that aren't named, such as most elements' outer s, or in no orbital, as between the atoms. Most metals' empty p shells aren't projected on, so their neighbours' counts and shares take in part of that weight.", "The empty d shell of Sr is projected on for the shares, and not for the counts.", "The d shell of Sr is wide enough to take in part of the neighbours' states, so its weight at the Fermi level can be too high.", "These states are calculated without spin–orbit coupling, which would split Pt 5d and Sb 5p."], "values": {"filled_shells": {"Pt 5d": {"electrons_per_atom": 9.1, "centre_eV": -3.27, "lower_mark_eV": -5.5, "upper_mark_eV": -1.3}, "Sb 5s": {"electrons_per_atom": 1.6, "centre_eV": -10.54, "lower_mark_eV": -11.8, "upper_mark_eV": -3.5}, "Sb 5p": {"electrons_per_atom": 3.4, "centre_eV": -4.65, "lower_mark_eV": -6.9, "upper_mark_eV": -0.8}}, "states_at_the_fermi_level_per_eV_per_atom": 0.67, "mean_states_per_eV_per_atom_in_ranges_from_the_fermi_level": {"−1.5 to 0 eV": 0.65, "−0.3 to 0 eV": 0.69, "0 to 0.3 eV": 0.54, "0 to 1.5 eV": 0.4}, "shares_at_the_fermi_level_percent": {"Pt 5d": 57, "Sb 5p": 21, "Sr 4d": 5, "Sb 5s": 2, "the rest": 14}, "states_at_the_fermi_level_per_eV_per_atom_of_its_element": {"Sr 4d": 0.28, "Pt 5d": 0.62, "Sb 5s": 0.059, "Sb 5p": 0.56}}, "structure": {"cell": {"a": 4.174, "b": 7.245, "c": 10.639}, "sites": [["Sr", "2a", 0, 0, 0], ["Pt", "2d", 0.5, 0, 0.5], ["Pt", "8l", 0, 0.1925, 0.3679], ["Sb", "4j", 0.5, 0, 0.2531]], "relaxed_in": "r²SCAN", "starting_structure": "a calculated one from the Alexandria database"}, "ground_state": {"method": "r²SCAN", "program": "our DFT code", "energy_above_hull_meV_per_atom": 107, "magnetic_order": "none"}, "notes_on_the_results": {"notes": ["Within 1.5 eV of the Fermi level the density of states, per eV and atom and averaged over about 0.1 eV, is highest (1.01) at −1.30 eV. Within 1.5 eV of the Fermi level it is lowest (0.29) at the upper end of that range."]}, "run_times": {"this_property": ["Our DFT code, r²SCAN single point with density of states, 2 runs (8 atoms, 10×10×10 k-mesh, 18×18×18 k-mesh for the density of states): 64 to 87 s each on 16 vCPUs (Intel Xeon).", "Of these, the runs added for the analysis of the shells (methods run: r²SCAN) used 23 vCPU-minutes.", "Of these, the runs added for the analysis of the Fermi level (methods run: r²SCAN) used 17 vCPU-minutes.", "A calculation may also rest on runs that weren't added for it."]}}